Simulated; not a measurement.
{"formula": "Ag2PbNpBr8", "space_group": "P-1", "property": "Bader charges", "method": {"name": "r²SCAN+U (U = 1 eV on Np), with Bader's analysis of the density", "program": "our DFT code", "known_error": "In our tests on over 100 crystals, our DFT code's and VASP's mean charges of an element differed by 0.01 e in the median, and by about 0.3 e at most, in perchlorates, where our DFT code's match a calculation with all the electrons."}, "notes": ["Sites are numbered by element in the order of the structure's list, and are given only where an element's atoms differ by 0.05 e or more.", "A Bader charge is not an oxidation state: in a salt it's usually smaller, and in an alloy it also counts how the atoms share the space.", "Our own script averages the atoms' charges, and gives any maximum of the density on a bond between two like atoms of a non-metal or metalloid to those atoms.", "The values leave out spin–orbit coupling.", "The remaining notes are on the crystal's structure and ground state.", "The ground state's moments on neptunium are the spins alone, without the orbital moments that spin–orbit coupling brings. The real moments on neptunium, and their order, may be quite different, or they may vanish.", "r²SCAN+U can choose the wrong magnetic order, or give one to a crystal that really has none."], "caution": "The crystal's structure or ground state is in some doubt; see the notes after the results.", "structure": {"cell": {"a": 6.961, "b": 7.084, "c": 8.834, "alpha": 72.17, "beta": 89.56, "gamma": 78.56}, "sites": [["Ag", "2i", 0.4839, 0.3231, 0.1862], ["Pb", "1a", 0, 0, 0], ["Np", "1b", 0, 0, 0.5], ["Br", "2i", 0.0896, 0.2615, 0.2062], ["Br", "2i", 0.1278, 0.2235, 0.6728], ["Br", "2i", 0.3694, 0.7632, 0.5216], ["Br", "2i", 0.405, 0.745, 0.0808]], "relaxed_in": "r²SCAN+U (U = 1 eV on Np)", "starting_structure": "a calculated one from the Alexandria database"}, "values": {"mean_charges_e": {"Ag": 0.51, "Pb": 1.22, "Np": 2.16, "Br": -0.55}, "charges_of_unlike_sites_e": {"Br1": -0.58, "Br2": -0.56, "Br3": -0.52, "Br4": -0.54}, "mean_basin_volumes_Å3": {"Ag": 24.3, "Pb": 26.2, "Np": 19.8, "Br": 38.5}}, "ground_state": {"method": "r²SCAN+U", "program": "our DFT code", "energy_above_hull_meV_per_atom": 18, "magnetic_order": "ferromagnetic", "kind_of_order_is_decided_in_this_method": false}, "notes_on_the_results": {"notes": ["The remaining notes are on the crystal's structure and ground state.", "The magnetic order is undecided, since the lowest states are too close to rank with confidence.", "The gap depends on the order: in r²SCAN+U and on the same k-points, another state, with opposed spins and no net moment, has a gap that is 0.05 eV wider."]}, "run_times": {"this_property": ["Our DFT code, r²SCAN+U single point with Bader charges (12 atoms, 120 k-points, spin-polarised): 1.9 min on 16 vCPUs (Intel Xeon)."]}}